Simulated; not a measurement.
{"formula": "CuGaTeSe", "space_group": "Cc", "property": "point defect", "of": {"defect": "Si on Ga's site"}, "method": {"name": "DD-RSH-CAM supercell at one k-point, with the atoms held where r²SCAN+rVV10 left them after a search in PBEsol, and corrected for its size", "program": "VASP 6.6.1, with our DFT code for the band gap and the permittivities, and pydefect 0.10.1 for the correction", "known_error": "Seventeen donors' levels were 0.19 eV from measured ones on average, but the six deeper than 0.1 eV were 0.4 off and the worst 1.7."}, "notes": ["Charges from +1 to −1 were calculated, in a supercell of 48 atoms whose images lie 10.8 Å apart. There, at one mean-value k-point, away from Γ, VASP relaxed twelve defect structures with PBEsol, and then, with r²SCAN+rVV10, the best at each charge that the defect held. A relaxation stops, often at its first step in the second functional, once it is predicted to gain under 4 meV more in the first or 8 meV in the second, and that gain is counted. One that runs out of steps may have up to 50 meV left. The size correction (after Kumagai and Oba) uses a static permittivity of 12.4 to 13.5 by axis.", "Only the nearest neighbours are listed, so longer bonds may be left out.", "The remaining notes are on the crystal's structure and ground state.", "r²SCAN+rVV10 puts Cu's and Ag's filled d levels too high, so such a compound's gap is typically 0.6 to 1.1 eV too narrow, and can close."], "values": {"host_band_gap_eV": 1.76, "stable_charges": [1, -1], "further_charges_may_be_stable": true, "transition_levels": [{"charges": "+1/-1", "above_valence_band_eV": 1.46, "below_conduction_band_eV": 0.3}]}, "structure": {"cell": {"a": 8.189, "b": 8.187, "c": 7.026, "beta": 125.01}, "sites": [["Cu", "4a", 0, 0.138, 0], ["Ga", "4a", 0.0242, 0.3854, 0.4995], ["Te", "4a", 0.1337, 0.1195, 0.7503], ["Se", "4a", 0.1417, 0.3725, 0.2492]], "relaxed_in": "r²SCAN+rVV10", "starting_structure": "a calculated one from the Open Quantum Materials Database"}, "ground_state": {"method": "r²SCAN+rVV10", "program": "our DFT code", "energy_above_hull_meV_per_atom": 14, "magnetic_order": "none"}, "notes_on_the_results": {"notes": ["VASP then ran DD-RSH-CAM on three of the defect's structures and on the perfect cell, with the atoms held. Those are the states that were stable in r²SCAN or might become so, and the hybrid hasn't tested any other charge. The valence-band top is the perfect cell's highest level, moved by r²SCAN's step from its k-point to the true top, and the gap of 1.8 eV is DD-RSH-CAM's by our DFT code. These values leave out spin–orbit coupling, which narrows the ground state's gap by 0.08 eV. DD-RSH-CAM's share of exact exchange falls from 100% at short range to 9% at long range, which is the inverse of the crystal's electronic permittivity, and is half way between at 0.4 Å. In our tests DD-RSH-CAM gives Cu₂O its measured gap, but makes those of CuCl, CuBr and CuI 0.5 to 0.8 eV too wide.", "As the Fermi level rises through the gap, the defect's charge goes from +1 to −1. (+1/−1) lies 1.46 eV above the valence-band top and 0.30 eV below the conduction-band bottom. It takes more than one electron at once, but there the charge 0 lies 0.03 eV higher, so near that a negative U isn't shown.", "Counting from the valence-band top, the study from r²SCAN+rVV10's energies, in HSE06's gap of 1.4 eV, has (+1/−1) at 1.20 eV. That puts (+1/−1) 0.16 eV below HSE06's conduction-band bottom.", "At a charge of +1, it has 2 Se at 2.36 Å and 2 Te at 2.56 Å, where Ga had 2 Se at 2.45 Å and 2 Te at 2.62 Å. At a charge of −1, it has 2 Se at 2.48 to 2.53 Å, 2 Cu at 2.54 to 2.79 Å and 1 Te at 2.72 Å, where Ga had 2 Se at 2.45 Å and 2 Te at 2.62 Å (of which 1 Te is now 4.00 Å away), and lies 1.7 Å off the site."]}, "run_times": {"this_property": ["Our DFT code, r²SCAN DFPT permittivity and Born charges with their ground state (8 atoms, 200 k-points, further k-points of its own for the field's response): 4.3 min on 16 vCPUs (AMD EPYC).", "Our DFT code, RPA@r²SCAN dielectric matrix at one q-point with its ground state (8 atoms, 4 k-points, 805 empty bands, 150 eV screening cutoff): 19 s on 16 vCPUs (AMD EPYC).", "Our DFT code, DD-RSH-CAM single point (8 atoms, 75 k-points): 70 s on 16 vCPUs (AMD EPYC).", "Our DFT code, DD-RSH-CAM's screened stand-in single point with band energies (8 atoms, 75 k-points, bands at 2 k-points): 97 s on 16 vCPUs (AMD EPYC).", "Our DFT code, r²SCAN single point, 2 runs (8 atoms): 7 s (60 k-points) and 16 s (200 k-points) on 4 vCPUs (AMD EPYC).", "Our DFT code, r²SCAN single point with band energies (8 atoms, 128 k-points, bands at 172 k-points): 19 s on 16 vCPUs (AMD EPYC).", "Our DFT code, r²SCAN single point with band energies (8 atoms, 128 k-points, bands at 5 k-points): 12 s on 4 vCPUs (AMD EPYC).", "Our DFT code, HSE06 single point with band energies (8 atoms, 75 k-points, bands at 2 k-points): 2.0 min on 16 vCPUs (AMD EPYC).", "Our DFT code, r²SCAN single point with band energies (8 atoms, 100 k-points, bands at 4 k-points): 14 s on 4 vCPUs (AMD EPYC).", "Our DFT code, r²SCAN DFPT Γ-point phonons, permittivity and Born charges with their ground state (8 atoms, 200 k-points, further k-points of its own for the field's response): 4.8 min on 16 vCPUs (AMD EPYC).", "pydefect, finite-size charge corrections, 13 runs: 2 to 3 s each on 4 vCPUs, summing to 33 s.", "Its runs, timed or not, include those on the perfect crystal, and the semilocal search for the defect's structures."]}}